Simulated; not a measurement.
{"formula": "NaCaBiF6", "space_group": "P3", "property": "spin–orbit splittings at the band edges", "method": {"name": "r²SCAN with spin–orbit coupling", "program": "dft", "known_error": "In our tests on 11 semiconductors with no atom heavier than tellurium, r²SCAN's split-off energies were typically 5% under the measured ones (in Carrier and Wei, arXiv:cond-mat/0403409), while its gaps are usually too narrow, and its spin splittings have had only one test against measurement (Sakano et al., arXiv:1205.3005)."}, "notes": ["The bands, and so the gap, were made self-consistent with spin–orbit coupling, with no atom moved.", "The remaining notes are on the crystal's structure and ground state.", "Without spin–orbit coupling, the gap in r²SCAN of a compound of Pb, Bi or Po can be far wider than the real one, as it is in PbTe and Bi₂Te₃.", "With spin–orbit coupling a gap in r²SCAN is usually too narrow, so it needn't be nearer the real one than the gap without."], "values": {"r²SCAN_gap_without_the_coupling_eV": 5.59, "r²SCAN_gap_with_the_coupling_eV": 4.45, "valence_top_at": "A", "conduction_bottom_at": "K", "valence_spin_splitting_meV": 0, "valence_spin_splitting_coefficient_α_eV_Å": "under 0.05", "conduction_spin_splitting_meV": 190}, "structure": {"cell": {"a": 6.03, "c": 3.659}, "sites": [["Na", "1a", 0, 0, 0], ["Ca", "1b", "1/3", "2/3", 0.2523], ["Bi", "1c", "2/3", "1/3", 0.7309], ["F", "3d", 0.0817, 0.6942, 0.7483], ["F", "3d", 0.3884, 0.084, 0.2428]], "relaxed_in": "r²SCAN", "starting_structure": "a calculated one, made by putting other elements into a structure from the Materials Project or the Crystallography Open Database and relaxing it with the learned potential PET-OMat"}, "ground_state": {"method": "r²SCAN", "program": "dft", "energy_above_hull_meV_per_atom": 0, "magnetic_order": "none"}, "notes_on_the_results": {"notes": ["Without the coupling, the conduction edge at M has three levels within 2.54 eV. With it, the second pair of levels there lies 1.96 eV higher than the first, and the third 3.74 eV higher. The closest fit to one threefold level has a split-off energy of 2.28 eV. That doesn't count as a value, since levels so far apart may be unrelated, and fit by chance.", "Without the coupling, the valence edge isn't a threefold level that lies clear of the other bands, so it gets no split-off energy.", "Spins at the valence edge: the band's two branches lie within 1 meV of each other. Near A they have no splitting that is linear in k, or one with a coefficient under 0.05 eV Å. The fit gives about 0.008, which is too small to be resolved here.", "Spins at the conduction edge: the band's two branches lie 185 meV apart, with their spins along [0 0 1]. The edge is a valley away from the k-points at which time reversal makes them meet, so it has no linear coefficient. Of such points the band comes nearest to the edge at M, 112 meV higher, near which its branches part by 2αk, with α of 0.41 eV Å roughly along [0 1 0], 0.22 along [0 0 1], and next to nothing at right angles to both."]}, "run_times": {"this_property": ["r²SCAN+SOC single point with band energies (9 atoms, 112 k-points, with a search for the band edges over many further k-points): 9 s on 16 vCPUs (AMD EPYC)."]}}